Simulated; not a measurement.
{"formula": "LiTa3O8", "space_group": "C2/c", "property": "point defect", "of": {"defect": "Ti on Ta's site", "site": ["Ta", "8f", 0.2406, 0.0868, 0.7463]}, "method": {"name": "HSE06 supercell at one k-point, with the atoms relaxed from where r²SCAN left them after a search in PBEsol, and corrected for its size, with r²SCAN's changes of energy in a larger supercell of 192 atoms", "program": "VASP 6.6.1, with our DFT code for the band gap and the permittivities, and pydefect 0.10.1 for the correction", "known_error": "Only two deep acceptors' levels were checked, which were 0.06 and 0.13 eV deeper than measured; those tests had no larger supercell and no relaxation in the hybrid."}, "notes": ["Where Ti has a partly filled d or f shell, its levels are less sure, since its starting structures and spins come from semilocal functionals, and a hybrid too can misplace such a shell.", "The remaining notes are on the crystal's structure and ground state.", "In a wide-gap oxide of Ti, V, Nb, Ta, Mo or W, the gap in r²SCAN is typically 0 to 15% below the measured edge of absorption, by our tests."], "caution": "Some of these results are doubtful; see the notes after them.", "structure": {"cell": {"a": 9.429, "b": 11.565, "c": 5.045, "beta": 90.95}, "sites": [["Li", "4e", 0, 0.1571, 0.25], ["Ta", "4e", 0, 0.6692, 0.25], ["Ta", "8f", 0.2406, 0.0868, 0.7463], ["O", "8f", 0.1167, 0.197, 0.6048], ["O", "8f", 0.1166, 0.3219, 0.0754], ["O", "8f", 0.1325, 0.4365, 0.5817], ["O", "8f", 0.1461, 0.0491, 0.0639]], "relaxed_in": "r²SCAN", "starting_structure": "a calculated one from the Materials Project"}, "values": {"host_band_gap_eV": 4.98, "stable_charges": [3, 1, -1, -2], "further_charges_may_be_stable": true, "transition_levels": [{"charges": "+3/+1", "above_valence_band_eV": 0.89, "below_conduction_band_eV": 4.09}, {"charges": "+1/-1", "above_valence_band_eV": 1.31, "below_conduction_band_eV": 3.67}, {"charges": "-1/-2", "above_valence_band_eV": 4.57, "below_conduction_band_eV": 0.41}]}, "ground_state": {"method": "r²SCAN", "program": "our DFT code", "energy_above_hull_meV_per_atom": 0, "magnetic_order": "none"}, "notes_on_the_results": {"notes": ["Charges from +3 to −2 were calculated, in a supercell of 96 atoms whose images lie 10.1 Å apart. There, at one mean-value k-point, away from Γ, VASP relaxed 95 defect structures with PBEsol, and then, with r²SCAN, the best at each charge that the defect held. A relaxation stops, often at its first step in the second functional, once it is predicted to gain under 4 meV more in the first or 8 meV in the second, and that gain is counted. One that runs out of steps may have up to 50 meV left. The size correction (after Kumagai and Oba) uses a static permittivity of 24 to 30 by axis. Each of two sites of Ta had its own search through the charges. The numbers here are for the site Ta2, on which the defect costs least in r²SCAN, to within 0.05 eV, at a charge of +1.", "VASP then relaxed the perfect cell and six of the defect's structures in HSE06, on the same lattice. The perfect cell's atoms moved by up to 0.02 Å, which gained 0.12 eV, and the defect's structures were given the same moves beforehand. The valence-band top is the perfect cell's highest level, moved by r²SCAN's step from its k-point to the true top. The gap of 4.98 eV is HSE06's by our DFT code on r²SCAN's structure, plus the 0.04 eV by which relaxing widened it at the cell's k-point. These values leave out spin–orbit coupling, which narrows the ground state's gap by 0.03 eV.", "With r²SCAN, VASP also relaxed the states that are stable or nearly so in a larger supercell, of 192 atoms whose images lie 13.7 Å apart, and corrected them likewise. That changed their energies by +0.27 eV at +3, +0.12 eV at +2, +0.08 eV at +1, 0.00 eV at 0, +0.02 eV at −1 and +0.07 eV at −2. HSE06 wasn't run in that cell, and its energies at those charges are given the same changes. A still larger cell might move a level by up to as much again, either way.", "As the Fermi level rises through the gap, the defect's charge goes from +3 to +1, then −1, then −2. (+3/+1) lies 0.89 eV above the valence-band top and 4.09 eV below the conduction-band bottom. It takes more than one electron at once, but there the charge +2 lies 0.03 eV higher, so near that a negative U isn't shown. (+1/−1) lies 1.31 eV above the valence-band top and 3.67 eV below the conduction-band bottom. It takes more than one electron at once (negative U), and there the charge 0 lies 0.28 eV higher. (−1/−2) lies 4.57 eV above the valence-band top and 0.41 eV below the conduction-band bottom.", "Counting from the valence-band top, the study from r²SCAN's energies, in HSE06's gap of 4.94 eV on r²SCAN's structure, has (+3/+2) at 0.76 eV; (+2/+1) at 0.76 eV; (+1/−1) at 1.16 eV; (−1/−2) at 4.72 eV.", "At a charge of −1, it has 5 O at 1.82 to 2.11 Å, where Ta had 5 O at 1.86 to 2.07 Å. At a charge of −2, with one unpaired electron and 85% of the atoms' spin on one Ti, it has 6 O at 1.91 to 2.24 Å, where Ta had 6 O at 1.86 to 2.27 Å. At a charge of +1, it has 5 O at 1.79 to 2.01 Å, where Ta had 5 O at 1.86 to 2.07 Å, and lies 0.3 Å off the site, and 2 O atoms have moved 0.6 to 0.7 Å off their sites, and two O have formed a bond of 1.47 Å. At a charge of +3, it has 5 O at 1.76 to 2.05 Å, where Ta had 5 O at 1.86 to 2.07 Å (of which 1 O is now 2.30 Å away), and lies 0.4 Å off the site, and one O atom has moved 1.8 Å off its site, and two O have formed a bond of 1.42 Å.", "The defect's own relaxation in HSE06 gained 0.12 eV at +3, 0.08 eV at +2, 0.03 eV at +1, 0.06 eV at 0, 0.01 eV at −1 and 0.16 eV at −2.", "The following capture's numbers are only for information, and aren't settled, since one of its two states isn't counted as stable. At a charge of 0 the defect can capture an electron from the conduction-band bottom, which frees 3.95 eV. The atoms then move, by 3.3 amu^½ Å in mass-weighted distance, and give 1.64 eV to phonons, so the emission peaks at 2.31 eV. Of that relaxation, 0.36 eV is the correction for the cell's size, mostly for the ions' polarisation beyond it. The motion and its forces are only those within the cell. By the forces that set off that motion, the phonons' mean energy is 60 meV, and so the Huang–Rhys factor is 27. That makes the band 0.74 eV wide at half its height in the cold, and 0.82 eV at 300 K. The two states' parabolas cross 0.81 eV up, which is the classical barrier to capture without light. Any error in HSE06's gap passes into these energies. This capture is at the level (0/−1), 1.03 eV above the valence-band top and 3.95 eV below the conduction-band bottom. That isn't among the levels above, since the state at a charge of 0 misses being stable by 0.28 eV where it comes nearest. In that state, with one unpaired electron and 77% of the atoms' spin on one O, it has 5 O at 1.80 to 2.04 Å, where Ta had 5 O at 1.86 to 2.07 Å.", "The levels on the other site are only for information, and are from r²SCAN's energies in the first supercell, counted from HSE06's valence-band top. On Ta1 it costs 0.08 eV more in mid-gap, and has (+3/+2) at 0.50 eV; (+2/−1) at 1.03 eV; (−1/−2) at 4.51 eV.", "This Ti has no valence electron left to give once the defect's charge is −1, so at +1 and +3 the further holes are on the host's atoms. Only the nearest neighbours are listed, so longer bonds may be left out. An element's sites are numbered in the order in which the structure lists them.", "In the study in r²SCAN, the last hole at a charge of +3 is bound hardly more deeply, if at all, than one that traps itself in the perfect crystal, which gains 0.77 eV with its self-interaction avoided. So it may belong or pass to the host, and that charge may not be stable. In the study in r²SCAN, the last electron at a charge of −2 is bound hardly more deeply, if at all, than one that traps itself in the perfect crystal, which gains perhaps 0.16 eV with its self-interaction avoided. So it may belong or pass to the host, and that charge may not be stable. In such a compound of Ta, HSE06's gap may be too wide as well as too narrow, and the levels' depths err with it."]}, "run_times": {"this_property": ["Our DFT code, r²SCAN single point (24 atoms, 36 k-points): 7 s on 4 vCPUs (AMD EPYC 9R45).", "Our DFT code, HSE06 single point with band energies (24 atoms, 24 k-points, bands at 6 k-points): 64 s on 16 vCPUs (AMD EPYC).", "Our DFT code, r²SCAN single point with band energies (24 atoms, 90 k-points, bands at 4 k-points): 7 s on 16 vCPUs (AMD EPYC).", "Our DFT code, r²SCAN DFPT Γ-point phonons, permittivity and Born charges with their ground state (24 atoms, 36 k-points, further k-points of its own for the field's response): 52 s on 16 vCPUs (AMD EPYC).", "pydefect, finite-size charge corrections, 118 runs: 2 to 5 s each on 4 vCPUs, summing to 4.8 min.", "Its runs, timed or not, include those on the perfect crystal, and the semilocal search for the defect's structures."]}}